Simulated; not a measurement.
{"formula": "Sr6As3P", "space_group": "P2_1/c", "property": "refractive index and optical absorption", "method": {"name": "r²SCAN+rVV10 by independent particles, moved to HSE06's gap, without excitons, local fields, phonons or spin–orbit coupling", "program": "dft", "known_error": "In our tests on 54 crystals with direct gaps over 1.2 eV, it missed the refractive index measured below the gap by 3% on average, while Abbe numbers were about a quarter too high, and absorption near the edge was often only half the measured."}, "notes": ["The onsets share the error of HSE06's gap. In our tests on 150 semiconductors to which it gave 1 to 4 eV, HSE06 missed the measured gap by 0.3 eV on average, and was up to about 1 eV too narrow in ionic ones.", "The remaining notes are on the crystal's structure and ground state.", "The gap in r²SCAN+rVV10 is typically 20 to 30% too narrow, by our tests."], "caution": "Some of these results are doubtful; see the notes after them.", "values": {"refractive_index_at_long_wavelengths": 2.68, "electronic_permittivity": 7.19, "refractive_index_at_589_nm": 3.33, "refractive_index_at_589_nm_by_polarisation": {"at 12° from a": 3.21, "at 47° from c": 3.33, "along b": 3.46}, "birefringence_at_long_wavelengths": 0.051, "birefringence_at_589_nm": 0.247, "abbe_number": null, "onset_of_direct_absorption_at_1_per_μm_eV": 1.54, "onset_above_band_gap_eV": 0.12, "onset_of_direct_absorption_at_10_per_μm_eV": 2.27, "direct_absorption_at_589_nm_per_μm": 4.8, "efficiency_of_an_ideal_solar_cell_0.5_μm_thick_by_direct_absorption_percent": 28.5}, "structure": {"cell": {"a": 7.658, "b": 8.133, "c": 13.399, "beta": 124.91}, "sites": [["Sr", "4e", 0.1152, 0.1858, 0.4267], ["Sr", "4e", 0.2419, 0.6904, 0.425], ["Sr", "4e", 0.4006, 0.0782, 0.2527], ["As", "2a", 0, 0, 0], ["As", "4e", 0.2246, 0.0746, 0.7497], ["P", "2d", 0.5, 0, 0.5]], "relaxed_in": "r²SCAN+rVV10", "starting_structure": "a calculated one from the Alexandria database"}, "ground_state": {"method": "r²SCAN+rVV10", "program": "dft", "energy_above_hull_meV_per_atom": 50, "magnetic_order": "none"}, "notes_on_the_results": {"notes": ["Every transition is moved up by 0.21 eV, which makes the least direct gap 1.41 eV, as in HSE06. That is also its band gap.", "The transition across r²SCAN+rVV10's least direct gap, at Γ, is allowed: its Kane energy 2|p|²/m is 1.24 eV, as a mean over polarisations. Another strong transition lies only 0.10 eV higher, and isn't counted.", "Some polarisation reaches 1 per μm at 1.45 eV, and at 1.58 eV all of them do, a spread of 0.12 eV. The first polarisation lies at 15° from c and the last along b, 90° apart.", "Up to 8 eV, the mean ε₂, smoothed by 0.1 eV, has peaks of 11 at 3.4 eV, 10 at 3.9 eV and 4.7 at 6.0 eV.", "Light of 589 nm lies above the direct gap, so the index there is the real part of a complex one, which we haven't tested and which can change fast with the wavelength. The mean index rises by 0.2673 from 656 to 486 nm, for an Abbe number of 8.8, which doesn't count, since the crystal absorbs at or near those wavelengths.", "Sunlight (AM1.5G) offers 32.4 mA/cm² above the band gap of 1.41 eV, of which a film 500 nm thick on a mirror, with no reflection at its front, absorbs 27.9. With only the radiative loss of a perfect absorber with that gap, a film's efficiency would be 28.5%."]}, "run_times": {"this_property": ["HSE06 single point with band energies (20 atoms, 18 k-points, bands at 6 k-points): 25 s on 32 vCPUs (AMD EPYC).", "r²SCAN+rVV10 single point with independent-particle optics (20 atoms, 24 k-points, 12-point k-mesh for the optics, 287 bands, k·p interpolation between the k-points): 2.8 min on 4 vCPUs (AMD EPYC).", "r²SCAN+rVV10 single point with independent-particle optics (20 atoms, 24 k-points, 1 k-point for the optics, 94 empty bands): 30 s on 16 vCPUs (AMD EPYC).", "Together these used 33 vCPU-minutes."]}}